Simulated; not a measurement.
{"formula": "ZrP2O6F2", "space_group": "P-3m1", "property": "effective masses", "method": {"name": "r²SCAN+rVV10 without spin–orbit coupling or phonons, as the bare bands' conductivity masses, averaged over each edge's carriers at 300 K", "program": "The DFT code and BoltzTraP2 26.3.1", "known_error": "In our tests against HSE06 with spin–orbit coupling, r²SCAN's mean masses were 8% off for the electrons of 12 semiconductors and 13% off for the holes of nine, which were mostly too light."}, "notes": ["A carrier's mass is the harmonic mean over directions.", "The distance to the next band is the least at one k-point, among the states within 0.1 eV of the edge.", "The remaining notes are on the crystal's structure and ground state.", "The gap in r²SCAN+rVV10 is typically 20 to 30% too narrow, by our tests."], "structure": {"cell": {"a": 5.464, "c": 5.695}, "sites": [["Zr", "1a", 0, 0, 0], ["P", "2d", "1/3", "2/3", 0.2771], ["O", "6i", 0.1796, 0.8204, 0.2067], ["F", "2d", "1/3", "2/3", 0.549]], "relaxed_in": "r²SCAN+rVV10", "starting_structure": "a calculated one from the Open Quantum Materials Database"}, "values": {"electron_mass_mₑ": 1.2, "electron_masses_by_direction_mₑ": {"in the ab plane": 0.84, "along c": 11}, "electron_density_of_states_mass_mₑ": 1.8, "effective_density_of_conduction_states_at_300_K_per_cm3": 5.8e+19, "conduction_bottom_at": "Γ", "distance_to_the_next_conduction_band_eV": 0.41, "hole_mass_mₑ": 2.4, "hole_masses_by_direction_mₑ": {"in the ab plane": 1.6, "along c": 47}, "hole_density_of_states_mass_mₑ": 3.7, "effective_density_of_valence_states_at_300_K_per_cm3": 1.8e+20, "valence_top_at": "Γ", "distance_to_the_next_valence_band_eV": 0.36}, "ground_state": {"method": "r²SCAN+rVV10", "program": "dft", "energy_above_hull_meV_per_atom": 0, "magnetic_order": "none"}, "notes_on_the_results": {"notes": ["The remaining notes are on the crystal's structure and ground state.", "The crystal's relaxation began in space group P-3 with 11 atoms in the primitive cell, and ended within 0.03 Å of the higher symmetry of space group P-3m1."]}, "run_times": {"this_property": ["r²SCAN+rVV10 single point with band energies, 5 runs (11 atoms, 72 k-points): from 7 s (bands at 90 k-points) to 11 s (bands at 320 k-points) on 16 vCPUs (AMD EPYC), summing to 44 s.", "BoltzTraP2, band interpolation and Boltzmann transport (11 atoms, 3 bands, 284 irreducible k-points): 13 s on 4 vCPUs (AMD EPYC).", "Together these used 13 vCPU-minutes."]}}